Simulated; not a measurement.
{"formula": "C16H13NO5S2Se", "space_group": "P2_1", "property": "refractive index and optical absorption", "method": {"name": "r²SCAN+rVV10 by independent particles, moved to HSE06's gap, without excitons, local fields, phonons or spin–orbit coupling", "program": "dft", "known_error": "In our tests on three crystals of molecules or rare-gas atoms the refractive index was 6 to 9% too high, partly because their relaxed cells are denser than the measured ones."}, "notes": ["Local fields, which are strong in a molecule or a molecular ion, would lower the index most along its bonds, and can halve the birefringence, though they hardly changed a carbonate's.", "The onsets rest on HSE06's gap, which is too narrow in such crystals, and leave out excitons, which lower a real edge and so take back much of that error, or reverse it. In our two tests, that gap lay 0.3 and 0.4 eV above the measured edge of absorption.", "Coordinates of k are in the reciprocal axes of the conventional cell.", "The remaining notes are on the crystal's structure and ground state.", "In a crystal of molecules, the gap in r²SCAN+rVV10 was typically 35 to 45% narrower than by G₀W₀ in our tests."], "structure": {"cell": {"a": 4.518, "b": 18.282, "c": 9.379, "beta": 94.14}, "sites": [["C", "2a", 0.0143, 0, 0.4852], ["C", "2a", 0.0885, 0.891, 0.345], ["C", "2a", 0.1276, 0.4123, 0.7592], ["C", "2a", 0.1348, 0.2599, 0.4125], ["C", "2a", 0.1593, 0.9344, 0.465], ["C", "2a", 0.1823, 0.0427, 0.9785], ["C", "2a", 0.2023, 0.5218, 0.6192], ["C", "2a", 0.2714, 0.4787, 0.7411], ["C", "2a", 0.3024, 0.3797, 0.2546], ["C", "2a", 0.3714, 0.3087, 0.2145], ["C", "2a", 0.3895, 0.4385, 0.1733], ["C", "2a", 0.3787, 0.9924, 0.0316], ["C", "2a", 0.393, 0.8557, 0.9887], ["C", "2a", 0.4208, 0.0778, 0.2172], ["C", "2a", 0.4645, 0.9274, 0.9509], ["C", "2a", 0.4717, 0.797, 0.9067], ["H", "2a", 0.0812, 0.7845, 0.6179], ["H", "2a", 0.0666, 0.0343, 0.5776], ["H", "2a", 0.0629, 0.0411, 0.875], ["H", "2a", 0.1053, 0.2063, 0.4598], ["H", "2a", 0.2343, 0.2292, 0.7657], ["H", "2a", 0.1812, 0.3779, 0.8509], ["H", "2a", 0.2033, 0.8396, 0.3325], ["H", "2a", 0.1822, 0.3901, 0.348], ["H", "2a", 0.2608, 0.2942, 0.4903], ["H", "2a", 0.2758, 0.8452, 0.0832], ["H", "2a", 0.3295, 0.9166, 0.5447], ["H", "2a", 0.3436, 0.4939, 0.2068], ["H", "2a", 0.4158, 0.7418, 0.9378], ["O", "2a", 0.044, 0.2381, 0.8129], ["O", "2a", 0.0906, 0.6341, 0.3416], ["O", "2a", 0.3001, 0.6471, 0.1102], ["O", "2a", 0.2971, 0.2485, 0.2887], ["O", "2a", 0.4514, 0.7303, 0.3025], ["N", "2a", 0.4907, 0.5123, 0.8328], ["Se", "2a", 0.1399, 0.1237, 0.0948], ["S", "2a", 0.2129, 0.6833, 0.2392], ["S", "2a", 0.4075, 0.6027, 0.622]], "relaxed_in": "r²SCAN+rVV10", "starting_structure": "a measured one from the Crystallography Open Database"}, "values": {"refractive_index_at_long_wavelengths": 1.88, "electronic_permittivity": 3.52, "refractive_index_at_589_nm": 1.94, "refractive_index_at_589_nm_by_polarisation": {"at 26° from a": 1.8, "along b": 2.0, "at 30° from c": 2.01}, "birefringence_at_long_wavelengths": 0.178, "birefringence_at_589_nm": 0.212, "abbe_number": 17, "onset_of_direct_absorption_at_1_per_μm_eV": 3.8, "onset_above_band_gap_eV": 0.08, "onset_of_direct_absorption_at_10_per_μm_eV": 3.84, "direct_absorption_at_589_nm_per_μm": 0, "efficiency_of_an_ideal_solar_cell_0.5_μm_thick_by_direct_absorption_percent": 0.2}, "ground_state": {"method": "r²SCAN+rVV10", "program": "dft", "energy_above_hull_meV_per_atom": 249, "magnetic_order": "none"}, "notes_on_the_results": {"notes": ["Every transition is moved up by 0.73 eV, which makes the least direct gap 3.80 eV, as in HSE06. The band gap in HSE06 is 3.72 eV, and without phonons nothing is absorbed between the two.", "The transition across r²SCAN+rVV10's least direct gap, at the zone-boundary point k = (0, 0, 0.5), is weak: its Kane energy 2|p|²/m is 0.15 eV, as a mean over polarisations. Several states lie at each end, and the Kane energy is summed over those at one end. The first transition at that point whose mean Kane energy is 1 eV or more lies 0.43 eV higher. But absorption is strong just above that gap, so the transition across the least direct gap doesn't describe the edge.", "Some polarisation reaches 1 per μm at 3.80 eV, and at 3.92 eV all of them do, a spread of 0.11 eV. The first polarisation lies at 36° from c and the last at 31° from a, 89° apart.", "Up to 11 eV, the mean ε₂, smoothed by 0.1 eV, has 6 peaks, of which the lowest in energy and the most prominent are 1.4 at 3.9 eV, 3.7 at 4.7 eV, 3.6 at 5.1 eV and 1.7 at 7.3 eV."]}, "run_times": {"this_property": ["HSE06 single point with band energies (76 atoms, 8 k-points, bands at 5 k-points): 60 s on 32 vCPUs (Intel Xeon).", "r²SCAN+rVV10 single point with independent-particle optics (76 atoms, 24 k-points, 12-point k-mesh for the optics, 325 bands, k·p interpolation between the k-points): 82 s on 16 vCPUs (Intel Xeon).", "r²SCAN+rVV10 single point with independent-particle optics (76 atoms, 24 k-points, 1 k-point for the optics, 107 empty bands): 37 s on 16 vCPUs (AMD EPYC).", "Together these used 64 vCPU-minutes."]}}